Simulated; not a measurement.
{"material": "amorphous Al₀.₈Si₀.₂O₀.₃₆N₀.₈₃ on 4H-SiC", "family": "amorphous insulators on GaN and silicon carbide", "design": {"channel": "4H-SiC", "host": "Al", "guest": "Si", "share": 0.2, "nitrogen": 0.7}, "what": "one cell of amorphous Al₀.₈Si₀.₂O₀.₃₆N₀.₈₃", "formula": "Al48N50O21Si12", "method": "Quenched from the melt with the learned potential PET-MAD, which also gave the vibrations, and relaxed with its cell in r²SCAN (our DFT code). The gap with vibrations is from one snapshot, so its difference from the gap at rest is noisy. A gap is at Γ. It passes over one filled level for every 20 anions, and up to as many empty ones that are spread over fewer than ten atoms. Our DFT code is version 0.2.0, and VASP is version 6.6.1, in our patched build r10. PET-MAD gives forces in two ways, as the gradient of its energy and by a quicker direct prediction, which needn't agree with it. This cell was quenched with the gradient, and the glasses in the method's own check against measurements with the direct forces. The optical permittivity is from r²SCAN in VASP.", "check_against_measurements": {"summary": "Barriers for holes were compared with 18 photoemission values from three groups, mostly of simple oxides on GaN. A change of insulator within one group's values was 0.63 eV off, against 1.03 eV for predicting no change, but among the metal oxides alone it was hardly better than predicting no change. Barriers for electrons failed the same check (1.6 eV off, no better than no change), and oxynitrides, the interface's own dipole and the other properties are unchecked.", "properties": {"barrier for holes": {"bar": "missed, with an error in a change of 0.63 eV, where 0.5 was allowed and predicting no change gives 1.03", "least_change_taken_as_resolved": "0.65 eV"}}, "failed": {"barrier for electrons": "an error in a change of 1.63 eV, against a bar of 0.50 and 1.60 for predicting no change"}}, "known_limit": "Against 12 measured cases on GaN and SiC, ten of this method's conduction edges were within about 0.8 eV, as often high as low. MgO's was about 3 eV too low, and that of an oxide of Al and Ti 1.5 eV too high. So a change in the barrier for electrons between insulators was no better than predicting none.", "caveats": ["By our own rule, a cell is partly crystallised if its cations' strongest Bragg peak is over half a perfect crystal's. Glassy ones have 0.15 to 0.4 of it, and some lie between.", "The hybrid's gaps of these glasses can miss those of real films by about 2 eV either way. Silica's is 9.9 eV against a measured 8.9 (Afanas'ev and Stesmans, 2000), and MgO's barriers on GaN are 2.3 eV for holes and 0.1 for electrons, against a measured 1.2 and 2.8 (Supardan and colleagues, 2019)."], "quench_ps": 13.8, "partly_crystallised": false, "density_g_cm3": 2.956, "optical_permittivity_zz": 3.7, "gap_ev": {"r2scan": 3.224, "hse06": 4.069, "dielectric_dependent_pbe0": 4.977, "dielectric_dependent_pbe0_with_vibrations": 4.76}, "cations": {"Al": {"anions_around": 4.083, "median_bond_angstrom": 1.869}, "Si": {"anions_around": 4.0, "median_bond_angstrom": 1.716}}, "largest_force_left_ev_angstrom": 0.026, "structure_from_learned_potential": {"lattice_angstrom": [[11.485, 0.0, 0.0], [0.0, 11.485, 0.0], [0.0, 0.0, 11.485]], "sites_fractional": [["Si", 0.4261, 0.2416, 0.58], ["O", 0.4049, 0.6035, 0.5223], ["Al", 0.9068, 0.3381, 0.9086], ["Al", 0.3956, 0.4169, 0.7893], ["N", 0.6468, 0.0928, 0.76], ["N", 0.9201, 0.7171, 0.8189], ["Al", 0.1627, 0.7976, 0.5623], ["N", 0.2916, 0.3683, 0.9089], ["N", 0.8354, 0.4965, 0.2828], ["O", 0.6579, 0.3288, 0.2436], ["Al", 0.2287, 0.3683, 0.5012], ["Al", 0.359, 0.9951, 0.5368], ["Al", 0.0368, 0.1289, 0.311], ["N", 0.4788, 0.4525, 0.3089], ["O", 0.2123, 0.7355, 0.426], ["O", 0.2458, 0.3036, 0.357], ["Al", 0.7093, 0.8782, 0.4564], ["Al", 0.1668, 0.5708, 0.7456], ["N", 0.8792, 0.9779, 0.8952], ["N", 0.6824, 0.6354, 0.8867], ["Si", 0.7624, 0.7071, 0.7813], ["Al", 0.1406, 0.3907, 0.277], ["Al", 0.5142, 0.6636, 0.8697], ["N", 0.6649, 0.6329, 0.3486], ["Si", 0.2977, 0.1659, 0.3562], ["Al", 0.48, 0.4793, 0.4697], ["Al", 0.8264, 0.6612, 0.3007], ["N", 0.2411, 0.9285, 0.6162], ["O", 0.8417, 0.2171, 0.8459], ["N", 0.0216, 0.8766, 0.0625], ["Al", 0.6567, 0.4886, 0.2674], ["Al", 0.8182, 0.4666, 0.671], ["N", 0.8727, 0.3398, 0.0693], ["N", 0.6798, 0.5096, 0.0939], ["Al", 0.3827, 0.7193, 0.1177], ["N", 0.4454, 0.1455, 0.93], ["N", 0.3669, 0.5627, 0.1074], ["N", 0.7707, 0.9812, 0.1391], ["N", 0.1105, 0.3666, 0.116], ["Al", 0.2821, 0.8415, 0.7599], ["N", 0.4165, 0.2695, 0.7242], ["O", 0.9852, 0.1319, 0.1333], ["O", 0.7289, 0.3402, 0.6877], ["N", 0.4828, 0.5067, 0.889], ["N", 0.6011, 0.7636, 0.5149], ["Si", 0.3828, 0.5498, 0.251], ["Al", 0.749, 0.8626, 0.234], ["Al", 0.7257, 0.9611, 0.8336], ["O", 0.0267, 0.6614, 0.2641], ["O", 0.3837, 0.371, 0.5235], ["Al", 0.8474, 0.4967, 0.1218], ["Al", 0.1048, 0.239, 0.74], ["Al", 0.4879, 0.9913, 0.2869], ["O", 0.0519, 0.3069, 0.8765], ["Al", 0.1377, 0.0154, 0.7075], ["Al", 0.6341, 0.4831, 0.9355], ["Al", 0.1818, 0.9697, 0.1843], ["N", 0.6441, 0.1685, 0.0724], ["N", 0.4316, 0.6973, 0.2914], ["Si", 0.5428, 0.24, 0.9907], ["N", 0.9966, 0.2906, 0.2985], ["Si", 0.9919, 0.2807, 0.1463], ["N", 0.104, 0.549, 0.8882], ["N", 0.8331, 0.8151, 0.3655], ["N", 0.0138, 0.1156, 0.6839], ["Al", 0.6661, 0.6717, 0.0523], ["Al", 0.8829, 0.3749, 0.3861], ["N", 0.6466, 0.3266, 0.9235], ["N", 0.7887, 0.6281, 0.6496], ["N", 0.6265, 0.467, 0.5211], ["Al", 0.4844, 0.8971, 0.9871], ["Al", 0.3279, 0.2239, 0.8496], ["N", 0.1143, 0.4753, 0.44], ["Al", 0.5021, 0.3014, 0.2427], ["Al", 0.0773, 0.7805, 0.1783], ["N", 0.2293, 0.7066, 0.6795], ["O", 0.2572, 0.048, 0.0637], ["O", 0.0398, 0.5693, 0.6512], ["N", 0.493, 0.9816, 0.6356], ["N", 0.3317, 0.15, 0.5045], ["Si", 0.0385, 0.4483, 0.5657], ["Al", 0.9204, 0.0958, 0.8014], ["N", 0.4523, 0.3075, 0.0897], ["Al", 0.4818, 0.0479, 0.7993], ["N", 0.5668, 0.2045, 0.5486], ["Al", 0.1352, 0.6142, 0.3649], ["Al", 0.3942, 0.1215, 0.1021], ["N", 0.6073, 0.8813, 0.3184], ["Al", 0.9125, 0.9973, 0.0682], ["Al", 0.9998, 0.8567, 0.9005], ["Si", 0.6119, 0.0747, 0.6088], ["O", 0.3801, 0.9273, 0.3893], ["Al", 0.2386, 0.006, 0.9137], ["N", 0.6947, 0.8337, 0.7479], ["N", 0.214, 0.128, 0.8053], ["Al", 0.1465, 0.4064, 0.9616], ["Al", 0.5581, 0.8252, 0.6582], ["O", 0.7646, 0.728, 0.1568], ["Al", 0.9439, 0.6972, 0.6428], ["Al", 0.6963, 0.2412, 0.7987], ["Al", 0.9717, 0.8892, 0.4096], ["O", 0.88, 0.4712, 0.8263], ["N", 0.3805, 0.9288, 0.8664], ["N", 0.4274, 0.1532, 0.2741], ["O", 0.3139, 0.5168, 0.7094], ["Al", 0.6795, 0.6164, 0.5198], ["Si", 0.5616, 0.7407, 0.3631], ["O", 0.2446, 0.5317, 0.289], ["Al", 0.6763, 0.3201, 0.5399], ["N", 0.1913, 0.09, 0.2919], ["O", 0.9163, 0.588, 0.0243], ["N", 0.1349, 0.3535, 0.6314], ["O", 0.074, 0.8907, 0.288], ["N", 0.9497, 0.0474, 0.4079], ["Al", 0.3097, 0.8009, 0.3272], ["N", 0.5113, 0.7434, 0.0171], ["N", 0.8986, 0.428, 0.5398], ["N", 0.1397, 0.9016, 0.8331], ["Al", 0.7167, 0.306, 0.099], ["O", 0.786, 0.257, 0.4455], ["N", 0.7224, 0.0167, 0.5315], ["Al", 0.392, 0.4412, 0.0146], ["Si", 0.9622, 0.5866, 0.8922], ["Si", 0.3622, 0.6415, 0.65], ["N", 0.2534, 0.8132, 0.1742], ["N", 0.0065, 0.8033, 0.5466], ["Al", 0.8328, 0.1137, 0.4756], ["Si", 0.6444, 0.0262, 0.0834], ["N", 0.455, 0.7231, 0.7319], ["N", 0.4973, 0.9866, 0.1242], ["O", 0.626, 0.9587, 0.9519]]}, "structure_after_r2scan": {"lattice_angstrom": [[11.426, 0.029, -0.211], [0.029, 11.618, -0.149], [-0.211, -0.149, 11.298]], "sites_fractional": [["Si", 0.4297, 0.24, 0.5785], ["O", 0.4068, 0.5981, 0.5222], ["Al", 0.9069, 0.3435, 0.9079], ["Al", 0.39, 0.4176, 0.7869], ["N", 0.6513, 0.0937, 0.7651], ["N", 0.9225, 0.7183, 0.827], ["Al", 0.1626, 0.7953, 0.5588], ["N", 0.2901, 0.3675, 0.9036], ["N", 0.8364, 0.4981, 0.2883], ["O", 0.6604, 0.3289, 0.2419], ["Al", 0.2308, 0.3662, 0.5017], ["Al", 0.357, 0.9956, 0.5373], ["Al", 0.0354, 0.1296, 0.3138], ["N", 0.4822, 0.4536, 0.3065], ["O", 0.2184, 0.7305, 0.427], ["O", 0.2447, 0.3001, 0.3557], ["Al", 0.7147, 0.8818, 0.4615], ["Al", 0.1708, 0.5807, 0.7532], ["N", 0.8798, 0.9815, 0.8962], ["N", 0.6836, 0.633, 0.8883], ["Si", 0.7633, 0.706, 0.7863], ["Al", 0.1404, 0.3902, 0.2784], ["Al", 0.5157, 0.6599, 0.8693], ["N", 0.6634, 0.634, 0.3474], ["Si", 0.2959, 0.1636, 0.3517], ["Al", 0.4835, 0.4758, 0.4705], ["Al", 0.8232, 0.6628, 0.3048], ["N", 0.2359, 0.9308, 0.6105], ["O", 0.841, 0.2191, 0.8514], ["N", 0.0287, 0.8885, 0.0693], ["Al", 0.6577, 0.4888, 0.2668], ["Al", 0.8146, 0.4687, 0.6688], ["N", 0.871, 0.3426, 0.0692], ["N", 0.6788, 0.5134, 0.0956], ["Al", 0.3805, 0.7158, 0.1178], ["N", 0.4392, 0.1439, 0.9245], ["N", 0.363, 0.5618, 0.1049], ["N", 0.766, 0.975, 0.1329], ["N", 0.1104, 0.3623, 0.1149], ["Al", 0.2721, 0.8506, 0.7571], ["N", 0.4177, 0.2743, 0.7224], ["O", 0.978, 0.1344, 0.1297], ["O", 0.7313, 0.3406, 0.6914], ["N", 0.4813, 0.5064, 0.8892], ["N", 0.6051, 0.7661, 0.5145], ["Si", 0.3826, 0.5497, 0.2507], ["Al", 0.7485, 0.8641, 0.2353], ["Al", 0.7257, 0.9609, 0.8366], ["O", 0.0316, 0.6585, 0.2593], ["O", 0.3892, 0.3677, 0.5194], ["Al", 0.8475, 0.4976, 0.1256], ["Al", 0.0952, 0.241, 0.7315], ["Al", 0.4866, 0.991, 0.2873], ["O", 0.0494, 0.3105, 0.8702], ["Al", 0.1234, 0.0164, 0.6932], ["Al", 0.6333, 0.4817, 0.9366], ["Al", 0.1731, 0.9675, 0.1713], ["N", 0.6437, 0.165, 0.0676], ["N", 0.4293, 0.6983, 0.2915], ["Si", 0.5378, 0.2382, 0.9883], ["N", 0.9965, 0.2904, 0.2997], ["Si", 0.9912, 0.2805, 0.1456], ["N", 0.1084, 0.5519, 0.8944], ["N", 0.8343, 0.8166, 0.3684], ["N", 0.9905, 0.1183, 0.6695], ["Al", 0.6654, 0.6705, 0.0553], ["Al", 0.8809, 0.3706, 0.3884], ["N", 0.6423, 0.3256, 0.9283], ["N", 0.7902, 0.6292, 0.6512], ["N", 0.6352, 0.4638, 0.5187], ["Al", 0.4751, 0.8906, 0.9883], ["Al", 0.3245, 0.2242, 0.8379], ["N", 0.1178, 0.4765, 0.4407], ["Al", 0.5028, 0.3012, 0.2432], ["Al", 0.0788, 0.7793, 0.1814], ["N", 0.2336, 0.7112, 0.6826], ["O", 0.2524, 0.0502, 0.058], ["O", 0.0453, 0.573, 0.6534], ["N", 0.4964, 0.9797, 0.6378], ["N", 0.3324, 0.1485, 0.5027], ["Si", 0.0414, 0.4517, 0.5654], ["Al", 0.9119, 0.0975, 0.8007], ["N", 0.4497, 0.3057, 0.0883], ["Al", 0.4904, 0.0363, 0.8075], ["N", 0.5702, 0.2002, 0.5489], ["Al", 0.1393, 0.6104, 0.363], ["Al", 0.3906, 0.1222, 0.0993], ["N", 0.6073, 0.8824, 0.3187], ["Al", 0.9085, 0.0011, 0.0689], ["Al", 0.0005, 0.8624, 0.9024], ["Si", 0.6174, 0.0726, 0.6114], ["O", 0.3797, 0.9288, 0.3876], ["Al", 0.2344, 0.0147, 0.905], ["N", 0.698, 0.8316, 0.753], ["N", 0.2031, 0.1314, 0.7936], ["Al", 0.148, 0.4062, 0.9616], ["Al", 0.561, 0.8229, 0.659], ["O", 0.7673, 0.7291, 0.159], ["Al", 0.945, 0.698, 0.6465], ["Al", 0.6944, 0.2435, 0.8002], ["Al", 0.9749, 0.8901, 0.4121], ["O", 0.8811, 0.4754, 0.8277], ["N", 0.3738, 0.9285, 0.8637], ["N", 0.427, 0.1536, 0.2728], ["O", 0.3103, 0.5199, 0.7066], ["Al", 0.6801, 0.6165, 0.5181], ["Si", 0.5623, 0.7436, 0.3626], ["O", 0.2473, 0.526, 0.2889], ["Al", 0.6816, 0.3137, 0.5383], ["N", 0.1877, 0.0887, 0.2833], ["O", 0.92, 0.585, 0.0304], ["N", 0.1334, 0.349, 0.6258], ["O", 0.084, 0.8821, 0.2995], ["N", 0.9561, 0.0461, 0.4112], ["Al", 0.3045, 0.8038, 0.3254], ["N", 0.5096, 0.7411, 0.0194], ["N", 0.9002, 0.4329, 0.541], ["N", 0.1299, 0.9112, 0.825], ["Al", 0.7181, 0.3006, 0.0965], ["O", 0.7991, 0.248, 0.4593], ["N", 0.7357, 0.0171, 0.5442], ["Al", 0.3934, 0.44, 0.0132], ["Si", 0.9653, 0.5885, 0.8981], ["Si", 0.3643, 0.6412, 0.6502], ["N", 0.2523, 0.8125, 0.1672], ["N", 0.006, 0.8034, 0.5525], ["Al", 0.8639, 0.1124, 0.5142], ["Si", 0.6378, 0.0252, 0.081], ["N", 0.4667, 0.7171, 0.7285], ["N", 0.4944, 0.9876, 0.1223], ["O", 0.6102, 0.9607, 0.9416]]}, "run_times": ["r²SCAN and HSE06 on the channel's crystal in our DFT code (8 atoms): 8 s on 16 vCPUs (Intel Xeon).", "melt and quench of the insulator on the channel with PET-MAD, 10 runs (308 atoms): 1,050 to 4,921 s each on 16 vCPUs (AMD EPYC, Intel Xeon).", "r²SCAN relaxation of the stack in our DFT code, 10 runs (404 atoms): 134 to 427 s each on 16 vCPUs (AMD EPYC, Intel Xeon).", "melt, quench and vibrations of the glass with PET-MAD, on its energy's gradient, 6 runs (131 atoms): 5,900 to 5,985 s each on 4 vCPUs (AMD EPYC).", "r²SCAN relaxation of the glass in our DFT code, 6 runs (131 atoms): 82 to 400 s each on 16 vCPUs (AMD EPYC, Intel Xeon).", "levels of the glass in our DFT code, once with HSE06 and twice with dielectric-dependent PBE0, 6 runs (131 atoms): 157 to 368 s each on 16 vCPUs (AMD EPYC, Intel Xeon)."]}